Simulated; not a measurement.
{"series": "C on Ge's site in different crystals", "what_changes": "the host, in order of its band gap", "about": "These values are gathered from the members' own records, and the series may have further members that aren't given here. A pair of members is compared in the methods that have both. The methods disagree on it if two put it in opposite orders, each by more than any stated margin, and it's otherwise too close to tell if one is within that margin. Signs are counted likewise. A percentage is null where the mean size is within the margin. Agreement between methods doesn't show that they're right.", "quantities": [{"quantity": "the donor level, at which it stops being positive, in eV below the conduction-band bottom", "methods_and_checks": ["Each member is one guest atom in a supercell at one k-point, corrected for the cell's size, and usually by a larger cell in r²SCAN, which in narrow gaps has four. With VASP its structures were searched for in PBEsol and relaxed in r²SCAN, with rVV10 where that is named. The hybrids HSE06 and DD-RSH-CAM, in our DFT code, start mainly from those and from each other's, and r²SCAN's levels are set against HSE06's band edges, so the three aren't independent. Spin–orbit coupling is left out. Where an element has several sites, members may be on different ones. A value that isn't settled is left out, and the members' own records have further doubts. On 104 measured levels r²SCAN was 14% of the gap off on average, which passed our mark. It missed on 3d metals on a site and in Ge. On 105 measured levels HSE06 was 13% of the gap off on average, which passed our mark. It missed on 3d metals on a site, on interstitials and in Ge. On 98 measured levels DD-RSH-CAM was 16% of the gap off on average, which passed our mark. It missed on 3d metals on a site, on interstitials, in Ge, on single acceptors, on interstitial hydrogen and on 3d metals. The tests of the method as it's run here weren't blind: the calculation, and our rules for which values count, were refined after results on those cases had been seen, though nothing was fitted to them. In earlier blind tests against measurement, all three passed our mark on hydrogen and missed it on single donors, and r²SCAN passed it on 3d metals and missed it on single acceptors. A level in the gap is never negative, so the tally of signs says nothing here."], "members": [{"member": "Ge (Fd-3m)", "note": "None was found in each method."}, {"member": "GeSi3 (P-4m2)", "note": "None was found in each method."}, {"member": "GeSi (F-43m)", "note": "None was found in each method."}, {"member": "GeSe (Pnma)", "r²SCAN+rVV10": 0.81, "HSE06": 0.83, "DD-RSH-CAM": 0.75}, {"member": "Ge4Se3S (P-1)", "r²SCAN+rVV10": 0.91, "HSE06": 0.79, "DD-RSH-CAM": 0.78}, {"member": "Ge4SeS3 (P-1)", "r²SCAN+rVV10": 0.88, "HSE06": 0.86, "DD-RSH-CAM": 0.8}, {"member": "GeSe2 (I-42d)", "note": "None is counted, though there may be one, in each method."}, {"member": "GeO2 (P4_2/mnm)", "note": "It rests on a trapped carrier's orbital in r²SCAN.", "r²SCAN": 2.59, "HSE06": 3.06, "DD-RSH-CAM": 3.26}, {"member": "GeO2 (P3_121)", "note": "None is counted, though there may be one, in r²SCAN. It isn't settled in HSE06 and DD-RSH-CAM."}], "agreement": {"margin": 0.05, "all methods": {"on_each_member's_sign": {"agree": 4, "disagree": 0}, "on_each_pair's_order": {"agree": 3, "disagree": 0, "too_close_to_tell": 3}}, "DD-RSH-CAM against HSE06": {"on_each_member's_sign": {"agree": 4, "disagree": 0}, "on_each_pair's_order": {"agree": 3, "disagree": 0, "too_close_to_tell": 3}, "mean_difference": 0.0125, "mean_absolute_difference_as_percent_of_the_mean_size": 6.3, "mean_absolute_difference_in_changes_between_members_as_percent_of_their_mean_size": 13.0}, "r²SCAN+rVV10 against HSE06": {"on_each_member's_sign": {"agree": 3, "disagree": 0}, "on_each_pair's_order": {"agree": 0, "disagree": 0, "too_close_to_tell": 3}, "mean_difference": 0.04, "mean_absolute_difference_as_percent_of_the_mean_size": 6.5, "mean_absolute_difference_in_changes_between_members_as_percent_of_their_mean_size": null}}}, {"quantity": "the acceptor level, at which it turns negative, in eV above the valence-band top", "methods_and_checks": ["Each member is one guest atom in a supercell at one k-point, corrected for the cell's size, and usually by a larger cell in r²SCAN, which in narrow gaps has four. With VASP its structures were searched for in PBEsol and relaxed in r²SCAN, with rVV10 where that is named. The hybrids HSE06 and DD-RSH-CAM, in our DFT code, start mainly from those and from each other's, and r²SCAN's levels are set against HSE06's band edges, so the three aren't independent. Spin–orbit coupling is left out. Where an element has several sites, members may be on different ones. A value that isn't settled is left out, and the members' own records have further doubts. On 104 measured levels r²SCAN was 14% of the gap off on average, which passed our mark. It missed on 3d metals on a site and in Ge. On 105 measured levels HSE06 was 13% of the gap off on average, which passed our mark. It missed on 3d metals on a site, on interstitials and in Ge. On 98 measured levels DD-RSH-CAM was 16% of the gap off on average, which passed our mark. It missed on 3d metals on a site, on interstitials, in Ge, on single acceptors, on interstitial hydrogen and on 3d metals. The tests of the method as it's run here weren't blind: the calculation, and our rules for which values count, were refined after results on those cases had been seen, though nothing was fitted to them. In earlier blind tests against measurement, all three passed our mark on hydrogen and missed it on single donors, and r²SCAN passed it on 3d metals and missed it on single acceptors. A level in the gap is never negative, so the tally of signs says nothing here."], "members": [{"member": "Ge (Fd-3m)", "note": "None was found in each method."}, {"member": "GeSi3 (P-4m2)", "note": "None was found in each method."}, {"member": "GeSi (F-43m)", "note": "None was found in each method."}, {"member": "Ge4Se3S (P-1)", "note": "None was found in each method."}, {"member": "Ge4SeS3 (P-1)", "r²SCAN+rVV10": 0.94, "HSE06": 1.05, "DD-RSH-CAM": 1.03}, {"member": "GeSe2 (I-42d)", "note": "It is (0/−2) in each method.", "r²SCAN+rVV10": 2.03, "HSE06": 2.14, "DD-RSH-CAM": 2.4}, {"member": "GeO2 (P3_121)", "note": "None is counted, though there may be one, in r²SCAN. It isn't settled in HSE06 and DD-RSH-CAM."}], "agreement": {"margin": 0.05, "all methods": {"on_each_member's_sign": {"agree": 2, "disagree": 0}, "on_each_pair's_order": {"agree": 1, "disagree": 0}}, "HSE06 against r²SCAN+rVV10": {"on_each_member's_sign": {"agree": 2, "disagree": 0}, "on_each_pair's_order": {"agree": 1, "disagree": 0}, "mean_difference": 0.11, "mean_absolute_difference_as_percent_of_the_mean_size": 7.4, "mean_absolute_difference_in_changes_between_members_as_percent_of_their_mean_size": 0.0}, "DD-RSH-CAM against r²SCAN+rVV10": {"on_each_member's_sign": {"agree": 2, "disagree": 0}, "on_each_pair's_order": {"agree": 1, "disagree": 0}, "mean_difference": 0.23, "mean_absolute_difference_as_percent_of_the_mean_size": 15.5, "mean_absolute_difference_in_changes_between_members_as_percent_of_their_mean_size": 25.7}}}, {"quantity": "formation energy from the elements at 0 K, with the Fermi level in mid-gap, in eV", "methods_and_checks": ["The guest comes from its element at 0 K, and any atom that it replaces returns to its own, so no compound limits their chemical potentials. The Fermi level is in the middle of HSE06's gap, and each method has its own lowest charge there. The elements have r²SCAN's structures and magnetic orders in each method, but for weak moments and moves worth under 0.05 eV, and any change that r²SCAN found in a larger supercell is added in each. Unless it's noted otherwise, the r²SCAN and rev-vdW-DF2 values are VASP's, shifted by our DFT code's difference from it on single points in r²SCAN. The HSE06 value comes from the same code and supercells as its levels, with no dispersion forces. The rev-vdW-DF2 value comes from single points in VASP on r²SCAN's structures and spins, at each charge within 0.5 eV of the lowest in r²SCAN. HSE06's and rev-vdW-DF2's formation energies haven't been checked against measurements."], "members": [{"member": "Ge (Fd-3m)", "r²SCAN": 2.58, "HSE06": 2.65, "rev-vdW-DF2": 2.01}, {"member": "GeSi3 (P-4m2)", "r²SCAN": 1.53, "HSE06": 1.6, "rev-vdW-DF2": 1.1}, {"member": "GeSi (F-43m)", "r²SCAN": 1.75, "HSE06": 1.83, "rev-vdW-DF2": 1.27}, {"member": "Ge4Se3S (P-1)", "r²SCAN+rVV10": 4.08, "HSE06": 4.16, "rev-vdW-DF2": 4.12}, {"member": "Ge4SeS3 (P-1)", "r²SCAN+rVV10": 3.95, "HSE06": 3.89, "rev-vdW-DF2": 3.92}, {"member": "GeSe2 (I-42d)", "r²SCAN+rVV10": 3.37, "HSE06": 3.31, "rev-vdW-DF2": 3.05}, {"member": "GeO2 (P4_2/mnm)", "note": "The shift of VASP's values is 0.34 eV downwards.", "r²SCAN": 5.54, "HSE06": 5.31, "rev-vdW-DF2": 4.86}, {"member": "GeO2 (P3_121)", "r²SCAN": 3.12, "HSE06": 2.83, "rev-vdW-DF2": 2.56}], "agreement": {"margin": 0.1, "all methods": {"on_each_member's_sign": {"agree": 8, "disagree": 0}, "on_each_pair's_order": {"agree": 28, "disagree": 0}}, "rev-vdW-DF2 against HSE06": {"on_each_member's_sign": {"agree": 8, "disagree": 0}, "on_each_pair's_order": {"agree": 28, "disagree": 0}, "mean_difference": -0.336, "mean_absolute_difference_as_percent_of_the_mean_size": 10.8, "mean_absolute_difference_in_changes_between_members_as_percent_of_their_mean_size": 19.6}, "r²SCAN against HSE06": {"on_each_member's_sign": {"agree": 5, "disagree": 0}, "on_each_pair's_order": {"agree": 10, "disagree": 0}, "mean_difference": 0.06, "mean_absolute_difference_as_percent_of_the_mean_size": 5.2, "mean_absolute_difference_in_changes_between_members_as_percent_of_their_mean_size": 12.4}, "r²SCAN+rVV10 against HSE06": {"on_each_member's_sign": {"agree": 3, "disagree": 0}, "on_each_pair's_order": {"agree": 3, "disagree": 0}, "mean_difference": 0.0133, "mean_absolute_difference_as_percent_of_the_mean_size": 1.8, "mean_absolute_difference_in_changes_between_members_as_percent_of_their_mean_size": 16.5}}}]}